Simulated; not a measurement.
{"formula": "PdSnS3", "space_group": "C2/m", "property": "refractive index and optical absorption", "method": {"name": "r²SCAN+rVV10 by independent particles, moved to HSE06's gap, without excitons, local fields, phonons or spin–orbit coupling", "program": "dft", "known_error": "In our tests on 54 crystals with direct gaps over 1.2 eV, it missed the refractive index measured below the gap by 3% on average, while Abbe numbers were about a quarter too high, and absorption near the edge was often only half the measured."}, "notes": ["Local fields would lower the index and the absorption most for light polarised perpendicular to its chains.", "The onsets share the error of HSE06's gap. In our tests on nine compounds of Pd, Pt or Ir without moments, none an oxide, fluoride or chloride, HSE06 missed the measured gap by 0.3 eV on average, either way.", "Coordinates of k are in the reciprocal axes of the conventional cell.", "The remaining notes are on the crystal's structure and ground state.", "The gap in r²SCAN+rVV10 is typically 20 to 30% too narrow, by our tests."], "values": {"refractive_index_at_long_wavelengths": 2.72, "electronic_permittivity": 7.41, "refractive_index_at_589_nm": 3.04, "refractive_index_at_589_nm_by_polarisation": {"along a": 2.74, "perpendicular to the ab plane": 3.09, "along b": 3.27}, "birefringence_at_long_wavelengths": 0.428, "birefringence_at_589_nm": 0.534, "abbe_number": null, "onset_of_direct_absorption_at_1_per_μm_eV": 2.43, "onset_above_band_gap_eV": 0.46, "onset_of_direct_absorption_at_10_per_μm_eV": 2.85, "direct_absorption_at_589_nm_per_μm": 0, "efficiency_of_an_ideal_solar_cell_0.5_μm_thick_by_direct_absorption_percent": 10.8}, "structure": {"cell": {"a": 14.735, "b": 3.595, "c": 9.247, "beta": 107.76}, "sites": [["Pd", "4i", 0.1193, 0, 0.4732], ["Sn", "4i", 0.4127, 0, 0.1864], ["S", "4i", 0.1324, 0, 0.9915], ["S", "4i", 0.3184, 0, 0.3606], ["S", "4i", 0.4154, 0, 0.6992]], "relaxed_in": "r²SCAN+rVV10", "starting_structure": "a guess, made by putting other elements into another crystal's structure, and relaxing or resizing it with learned potentials"}, "ground_state": {"method": "r²SCAN+rVV10", "program": "dft", "energy_above_hull_meV_per_atom": 88, "magnetic_order": "none"}, "notes_on_the_results": {"notes": ["Every transition is moved up by 0.81 eV, which makes the least direct gap 2.34 eV, as in HSE06. The band gap in HSE06 is 1.97 eV, and without phonons nothing is absorbed between the two.", "The transition across r²SCAN+rVV10's least direct gap, at a point near k = (0.04, 0.2, 0.49), is weak: its Kane energy 2|p|²/m is 0.31 eV, as a mean over polarisations. The first transition at that point whose mean Kane energy is 1 eV or more lies 0.41 eV higher.", "Some polarisation reaches 1 per μm at 2.35 eV, and at 2.60 eV all of them do, a spread of 0.26 eV. The first polarisation lies at 19° from a and the last at 44° from c, 82° apart.", "Up to 9 eV, the mean ε₂, smoothed, has peaks of 12 at 3.6 eV, 6.7 at 5.5 eV and 8.1 at 7.1 eV.", "The mean index rises by 0.3892 from 656 to 486 nm, for an Abbe number of 5.3, which doesn't count, since the crystal absorbs at or near those wavelengths.", "Sunlight (AM1.5G) offers 15.2 mA/cm² above the band gap of 1.97 eV, of which a film 500 nm thick on a mirror, with no reflection at its front, absorbs 7.1 by direct transitions. With only the radiative loss of a perfect absorber with that gap, a film's efficiency would be 10.8%. With so indirect a gap a real film also absorbs with a phonon's help, as silicon does, and could be far more efficient."]}, "run_times": {"this_property": ["HSE06 single point with band energies (10 atoms, 60 k-points, bands at 8 k-points): 28 s on 16 vCPUs (AMD EPYC).", "r²SCAN+rVV10 single point with independent-particle optics, 2 runs (10 atoms, 81 k-points): 27 s (1 k-point for the optics, 28 empty bands) and 7.0 min (54 empty bands) on 4 vCPUs (AMD EPYC).", "Together these used 37 vCPU-minutes."]}}